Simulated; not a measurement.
{"formula": "Pd14PtCu", "space_group": "Amm2", "property": "magnetic ground state among collinear orders", "method": {"name": "r²SCAN", "program": "dft", "known_error": "On metals with no moment on V to Ni or in an f shell in our tests, it told rightly whether a magnet has a net moment or is an antiferromagnet in 4 of 7, gave moments to 7 of 18 that have no magnetic order, and made weak magnets' moments several times too large. Its competing phases and elements may have used any of our builds. Put on one zero, their energies agreed within 0.13 meV per atom in nine of ten, but about one magnetic run in fifty ended in another state."}, "notes": ["The moments are spins alone, and a site's is that within a sphere whose radius is about 0.4 of its atom's shortest bond.", "A label such as Pd1 counts that element's sites, in the structure's order.", "The values with spin–orbit coupling rest on a further run, with no atom moved and the spins started along c. All the others leave it out.", "The magnetic orders were compared without spin–orbit coupling, which is strong on Pt, and can change which is lowest."], "caution": "Some of these results are doubtful; see the notes after them.", "values": {"magnetic_order": "ferromagnetic", "kind_of_order_is_decided_in_this_method": true, "net_moment_μB_per_formula_unit": 5.78, "magnetisation_T": 0.28, "site_moments_μB": {"Pd1": 0.42, "Pd2": 0.41, "Pd3": 0.39, "Pd4": 0.4, "Pd5": 0.44, "Pd6": 0.35, "Pd7": 0.39, "Pt": 0.45}, "spin_polarisation_at_fermi_level_percent": -59, "with_spin_orbit": {"sizes_of_spin_moments_μB": {"Pd": {"from": 0.3, "to": 0.41}, "Pt": 0.36}, "net_spin_moment_μB_per_formula_unit": 5.08}, "without_it_on_the_same_k_points": {"sizes_of_spin_moments_μB": {"Pd": 0.39, "Pt": 0.43}, "net_spin_moment_μB_per_formula_unit": 5.59}, "list_of_orders": [{"order": "parallel spins", "energy_meV_per_magnetic_atom": 0}, {"order": "no moments", "energy_meV_per_magnetic_atom": 9.9}]}, "structure": {"cell": {"a": 9.052, "b": 5.496, "c": 9.531}, "sites": [["Pd", "2a", 0, 0, 0.0001], ["Pd", "2a", 0, 0, 0.5], ["Pd", "4c", 0.25, 0, 0.167], ["Pd", "4c", 0.2522, 0, 0.668], ["Pd", "4d", 0, 0.2494, 0.7505], ["Pd", "4e", 0.5, 0.2498, 0.0844], ["Pd", "8f", 0.2543, 0.2483, 0.916], ["Pt", "2b", 0.5, 0, 0.3328], ["Cu", "2b", 0.5, 0, 0.8333]], "relaxed_in": "r²SCAN", "starting_structure": "a calculated one from the Alexandria database"}, "ground_state": {"method": "r²SCAN", "program": "dft", "energy_above_hull_meV_per_atom": 20}, "notes_on_the_results": {"notes": ["By their coarse meshes of k-points, the list's energies can be several meV off.", "The polarisation is averaged over about 0.1 eV, and is negative since it favours the minority spin.", "DFT often gives a metal weak moments that the real one lacks, so this one's may not be real.", "This is the lowest state found from 13 collinear starts. The list's distances and energies, per Pd or Pt atom, are from rougher runs with fewer k-points, on the structure relaxed from parallel spins. With the two compared states relaxed and with the full k-points, the best other state lies 9.8 meV per Pd or Pt atom higher."]}}